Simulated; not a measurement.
{"series": "Reduction of M(IV) with 1 × chloride, at a net charge of 0, to M(II), with no proton", "what_changes": "the element M", "about": "These values are gathered from the members' own records, and the series may have further members that aren't given here. A pair of members is compared in the methods that have both. The methods disagree on it if two put it in opposite orders, each by more than any stated margin, and it's otherwise too close to tell if one is within that margin. Signs are counted likewise. A percentage is null where the mean size is within the margin. Agreement between methods doesn't show that they're right.", "quantities": [{"quantity": "standard potential against the hydrogen electrode, in V, with 12 outer waters", "methods_and_checks": ["Single points in def2-TZVPD and SMD water, with any CCSD(T) in a local approximation (DLPNO) and near its basis limit, on B3LYP-D4's structures and vibrations of the lowest forms that a learned potential proposed, at 25 °C. Any CCSD(T) has ωB97M-V's outer waters. All methods share their arrangements, which scatter by about 6 kJ/mol a solute, so small differences between members may be chance. Against 76 potentials that were measured, or follow from measured constants, ωB97M-V's values with 12 outer waters were 0.20 V off on average (34% of their mean size), with a mean error of +0.12. The other methods' average misses were: PBE0-D3(BJ) 0.19, r²SCAN-D4 0.31, CCSD(T) 0.08 (on 12). Between like-charged cases that differ only in the ion or the ligand, the 104 changes were off by 35% of their measured mean size, and 96% of the 83 of 0.2 V or more had the right sign. Within one oxidation state, the 46 changes were off by 14% of their measured mean size, and 100% of the 35 of 0.2 V or more had the right sign. The check of ωB97M-V, whose marks were 0.3 V, 50% and 85%, was passed."], "members": [{"member": "Ge", "note": "[GeCl(OH)₃] + 2 e⁻ ⇌ [GeOCl(OH)]²⁻ + H₂O.", "ωB97M-V": -0.76, "PBE0-D3(BJ)": -0.68, "r²SCAN-D4": -0.72, "CCSD(T)": -0.74}, {"member": "Pt", "note": "[PtCl(OH)₃(H₂O)₂] + 2 e⁻ ⇌ [PtCl(OH)₃]²⁻ + 2 H₂O.", "ωB97M-V": 0.53, "PBE0-D3(BJ)": 0.56, "r²SCAN-D4": 0.32, "CCSD(T)": 0.48}], "agreement": {"margin": 0.05, "all methods": {"on_each_member's_sign": {"agree": 2, "disagree": 0}, "on_each_pair's_order": {"agree": 1, "disagree": 0}}, "PBE0-D3(BJ) against ωB97M-V": {"on_each_member's_sign": {"agree": 2, "disagree": 0}, "on_each_pair's_order": {"agree": 1, "disagree": 0}, "mean_difference": 0.055, "mean_absolute_difference_as_percent_of_the_mean_size": 8.5, "mean_absolute_difference_in_changes_between_members_as_percent_of_their_mean_size": 3.9}, "r²SCAN-D4 against ωB97M-V": {"on_each_member's_sign": {"agree": 2, "disagree": 0}, "on_each_pair's_order": {"agree": 1, "disagree": 0}, "mean_difference": -0.085, "mean_absolute_difference_as_percent_of_the_mean_size": 19.4, "mean_absolute_difference_in_changes_between_members_as_percent_of_their_mean_size": 19.4}, "CCSD(T) against ωB97M-V": {"on_each_member's_sign": {"agree": 2, "disagree": 0}, "on_each_pair's_order": {"agree": 1, "disagree": 0}, "mean_difference": -0.015, "mean_absolute_difference_as_percent_of_the_mean_size": 5.4, "mean_absolute_difference_in_changes_between_members_as_percent_of_their_mean_size": 5.4}}}, {"quantity": "standard potential against the hydrogen electrode, in V, with no outer waters", "methods_and_checks": ["Single points in def2-TZVPD and SMD water, with any CCSD(T) in a local approximation (DLPNO) and near its basis limit, on B3LYP-D4's structures and vibrations of the lowest forms that a learned potential proposed, at 25 °C. Each species' form was chosen by ωB97M-V, allowing for outer waters, and so needn't be its lowest without them, or in another method. Against 76 potentials that were measured, or follow from measured constants, ωB97M-V's values with no outer waters were 0.47 V off on average (83% of their mean size), with a mean error of +0.43. The other methods' average misses were: PBE0-D3(BJ) 0.36, r²SCAN-D4 0.27, LC-ωPBE-D3(BJ) 0.44, CCSD(T) 0.29 (on 12). Between like-charged cases that differ only in the ion or the ligand, the 104 changes were off by 29% of their measured mean size, and 99% of the 83 of 0.2 V or more had the right sign. Within one oxidation state, the 46 changes were off by 18% of their measured mean size, and 100% of the 35 of 0.2 V or more had the right sign. The check of ωB97M-V, whose marks were 0.3 V, 50% and 85%, was missed."], "members": [{"member": "Ge", "note": "[GeCl(OH)₃] + 2 e⁻ ⇌ [GeOCl(OH)]²⁻ + H₂O.", "ωB97M-V": -0.93, "PBE0-D3(BJ)": -1.09, "r²SCAN-D4": -1.1, "LC-ωPBE-D3(BJ)": -1.23, "CCSD(T)": -1.0}, {"member": "Pt", "note": "[PtCl(OH)₃(H₂O)₂] + 2 e⁻ ⇌ [PtCl(OH)₃]²⁻ + 2 H₂O.", "ωB97M-V": 0.67, "PBE0-D3(BJ)": 0.47, "r²SCAN-D4": 0.28, "LC-ωPBE-D3(BJ)": 0.49, "CCSD(T)": 0.51}], "agreement": {"margin": 0.05, "all methods": {"on_each_member's_sign": {"agree": 2, "disagree": 0}, "on_each_pair's_order": {"agree": 1, "disagree": 0}}, "PBE0-D3(BJ) against ωB97M-V": {"on_each_member's_sign": {"agree": 2, "disagree": 0}, "on_each_pair's_order": {"agree": 1, "disagree": 0}, "mean_difference": -0.18, "mean_absolute_difference_as_percent_of_the_mean_size": 22.5, "mean_absolute_difference_in_changes_between_members_as_percent_of_their_mean_size": 2.5}, "r²SCAN-D4 against ωB97M-V": {"on_each_member's_sign": {"agree": 2, "disagree": 0}, "on_each_pair's_order": {"agree": 1, "disagree": 0}, "mean_difference": -0.28, "mean_absolute_difference_as_percent_of_the_mean_size": 35.0, "mean_absolute_difference_in_changes_between_members_as_percent_of_their_mean_size": 13.7}, "LC-ωPBE-D3(BJ) against ωB97M-V": {"on_each_member's_sign": {"agree": 2, "disagree": 0}, "on_each_pair's_order": {"agree": 1, "disagree": 0}, "mean_difference": -0.24, "mean_absolute_difference_as_percent_of_the_mean_size": 30.0, "mean_absolute_difference_in_changes_between_members_as_percent_of_their_mean_size": 7.5}, "CCSD(T) against ωB97M-V": {"on_each_member's_sign": {"agree": 2, "disagree": 0}, "on_each_pair's_order": {"agree": 1, "disagree": 0}, "mean_difference": -0.115, "mean_absolute_difference_as_percent_of_the_mean_size": 14.4, "mean_absolute_difference_in_changes_between_members_as_percent_of_their_mean_size": 5.6}}}]}